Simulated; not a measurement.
{"formula": "Y3Zn2In4", "space_group": "C2/m", "property": "Bader charges", "method": {"name": "r²SCAN, with Bader's analysis of the density", "program": "our DFT code", "known_error": "In our tests on over 100 crystals, our DFT code's and VASP's mean charges of an element differed by 0.01 e in the median, and by about 0.3 e at most, in perchlorates, where our DFT code's match a calculation with all the electrons."}, "notes": ["A Bader charge is not an oxidation state: in a salt it's usually smaller, and in an alloy it also counts how the atoms share the space.", "Our own script averages the atoms' charges, and gives any maximum of the density on a bond between two like atoms of a non-metal or metalloid to those atoms.", "Electrons between the atoms, as in an electride, count as an atom's unless the density has a maximum there."], "structure": {"cell": {"a": 10.949, "b": 4.717, "c": 8.95, "beta": 114.21}, "sites": [["Y", "2a", 0, 0, 0], ["Y", "4i", 0.3352, 0, 0.3369], ["Zn", "4i", 0.3847, 0, 0.7136], ["In", "4i", 0.0589, 0, 0.3832], ["In", "4i", 0.2803, 0, 0.934]], "relaxed_in": "r²SCAN", "starting_structure": "a calculated one from the Alexandria database"}, "values": {"mean_charges_e": {"Y": 1.5, "Zn": -0.54, "In": -0.85}, "mean_basin_volumes_Å3": {"Y": 17.8, "Zn": 21.2, "In": 28.7}}, "ground_state": {"method": "r²SCAN", "program": "our DFT code", "energy_above_hull_meV_per_atom": 42, "magnetic_order": "none"}, "run_times": {"this_property": ["Our DFT code, r²SCAN single point with Bader charges (9 atoms, 480 k-points): 15 s on 16 vCPUs (AMD EPYC)."]}}